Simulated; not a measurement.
{"formula": "Zr6MoZn5", "space_group": "Cmmm", "property": "plasma frequency and Fermi velocity", "method": {"name": "r²SCAN", "program": "The DFT code and BoltzTraP2 26.3.1", "known_error": "In our tests on 28 metals, its plasma frequencies missed the measured ones by 13% in the median and were mostly too high, most of all in the magnets Fe and FeSn, at 1.7 and 2.6 times the measured."}, "notes": ["BoltzTraP2 interpolated the bands from 430 irreducible k-points. The sums over the Fermi surface are at 300 K, without spin–orbit coupling. The plasma frequency is Drude's, unscreened. All electrons are taken to have one mean free path λ, which isn't calculated. Correlations that make electrons heavier are left out."], "values": {"plasma_frequency_eV": 2.55, "rms_fermi_velocity_1e5_m_per_s": 2.62, "resistivity_times_mean_free_path_1e-16_ohm_m2": 21.4, "lowest_plasma_frequency_eV": 1.96, "highest_plasma_frequency_eV": 2.83, "resistivity_times_mean_free_path_along_best_axis_1e-16_ohm_m2": 17.6, "resistivity_times_mean_free_path_along_worst_axis_1e-16_ohm_m2": 34.5}, "structure": {"cell": {"a": 4.721, "b": 14.102, "c": 6.656}, "sites": [["Zr", "4k", 0, 0, 0.2499], ["Zr", "8n", 0, 0.3346, 0.2478], ["Mo", "2b", 0.5, 0, 0], ["Zn", "2c", 0.5, 0, 0.5], ["Zn", "4i", 0, 0.1638, 0], ["Zn", "4j", 0, 0.1685, 0.5]], "relaxed_in": "r²SCAN", "starting_structure": "a calculated one from the Alexandria database"}, "ground_state": {"method": "r²SCAN", "program": "dft", "energy_above_hull_meV_per_atom": 0, "magnetic_order": "none"}, "notes_on_the_results": {"notes": ["The plasma frequency is 2.83 eV along a, 2.77 along c and 1.96 along b, with a root mean square of 2.55. On their own k-mesh, these sums have 0.67 states per eV and atom at the Fermi level.", "The resistivity times λ is 17.6 × 10⁻¹⁶ Ω m² along c, 18.3 along a and 34.5 along b, with a harmonic mean of 21.4."]}, "run_times": {"this_property": ["r²SCAN single point with band energies, 5 runs (12 atoms, 192 k-points): from 10 s (bands at 70 k-points) to 20 s (bands at 320 k-points) on 16 vCPUs (AMD EPYC), summing to 79 s.", "BoltzTraP2, band interpolation and Boltzmann transport, 3 runs (12 atoms, 7 bands): from 2 s (70 irreducible k-points) to 3 s (430 irreducible k-points) on 4 vCPUs (Intel Xeon), summing to 7 s.", "Together these used 22 vCPU-minutes."]}}